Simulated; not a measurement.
{"formula": "MnAlSi", "space_group": "I4mm", "property": "point defect", "of": {"defect": "P on Si's site"}, "method": {"name": "DD-RSH-CAM supercell at one k-point, with the atoms held where r²SCAN left them after a search in PBEsol, and corrected for its size", "program": "VASP 6.6.1, with our DFT code for the band gap and the permittivities, and pydefect 0.10.1 for the correction", "known_error": "Seventeen donors' levels were 0.19 eV from measured ones on average, but the six deeper than 0.1 eV were 0.4 off and the worst 1.7."}, "notes": ["Charges from +1 to −1 were calculated, in a supercell of 60 atoms whose images lie 9.5 Å apart. There, at one mean-value k-point, away from Γ, VASP relaxed ten defect structures with PBEsol, and then, with r²SCAN, the best at each charge that the defect held. A relaxation stops, often at its first step in the second functional, once it is predicted to gain under 4 meV more in the first or 8 meV in the second, and that gain is counted. One that runs out of steps may have up to 50 meV left. The size correction (after Kumagai and Oba) uses a static permittivity of 37 to 43 by axis.", "The remaining notes are on the crystal's structure and ground state.", "In an intermetallic compound, boride, carbide or silicide of a transition metal, the gap in r²SCAN can be too wide as well as too narrow."], "caution": "Some of these results are doubtful; see the notes after them.", "values": {"host_band_gap_eV": 2.4, "stable_charges": null, "transition_levels": null}, "structure": {"cell": {"a": 2.998, "c": 7.925}, "sites": [["Mn", "2a", 0, 0, 0], ["Al", "2a", 0, 0, 0.3272], ["Si", "2a", 0, 0, 0.6419]], "relaxed_in": "r²SCAN", "starting_structure": "a calculated one from the Alexandria database"}, "ground_state": {"method": "r²SCAN", "program": "our DFT code", "energy_above_hull_meV_per_atom": 30, "magnetic_order": "none"}, "notes_on_the_results": {"notes": ["VASP then ran DD-RSH-CAM on two of the defect's structures and on the perfect cell, with the atoms held. Those are the states that were stable in r²SCAN or might become so, and the hybrid hasn't tested any other charge. The valence-band top is the perfect cell's highest level, moved by r²SCAN's step from its k-point to the true top, and the gap of 2.4 eV is DD-RSH-CAM's by our DFT code. DD-RSH-CAM's share of exact exchange falls from 100% at short range to 5% at long range, which is the inverse of the crystal's electronic permittivity, and is half way between at 0.3 Å. Where a band edge is made of d levels whose shell isn't full, DD-RSH-CAM's gap can be far too wide: by 1 to 3 eV in the monoxides from MnO to NiO (Liu et al., 2020, J. Phys.: Condens. Matter 32, 015502). In our tests it is 0.7 eV too wide in TiO₂, whose shell is empty, and in LiCoO₂, whose cobalt has no moment, it is 6.5 eV where HSE06 gives 4.2.", "The defect seems to be neutral at every Fermi level, with no level found in the gap. No positive state was found to be stable in the gap. No negative state was found to be stable in the gap.", "Counting from the valence-band top, the study from r²SCAN's energies, in HSE06's gap of 2.0 eV, has (+1/0) shallow, under 0.01 eV from the conduction-band bottom by a hydrogen-like model.", "At a charge of 0, with one unpaired electron, it has 5 Mn at 2.32 to 2.94 Å and 5 Al at 2.46 to 2.61 Å, where Si had 5 Mn at 2.40 to 2.84 Å and 5 Al at 2.49 to 2.58 Å.", "At a charge of 0, DD-RSH-CAM leaves a force of 2.0 eV/Å, net of any in the perfect cell, on an atom, so that state might gain up to some tenths of an eV by relaxing.", "At a charge of 0 the host's own atoms have taken moments in the hybrid, which the runs without spin lack. That can make it far too stable, so these levels and energies can't be trusted. At a charge of −1 the extra electrons spread widely from each of the search's usual starting structures that settled in PBEsol, whose conduction band lies too low. So four distorted starting structures were relaxed again at a k-point where that band lies 0.06 eV higher. None gave a settled structure with those electrons localised in the gap. A DX centre isn't ruled out.", "In our runs such a defect very seldom keeps an odd electron at every Fermi level, so another stable charge and its level may well have been missed. Only the nearest neighbours are listed, so longer bonds may be left out.", "The remaining notes are on the crystal's structure and ground state.", "The crystal lies 30 meV per atom above another structure of this formula, one from our own calculations in space group P4/nmm."]}, "run_times": {"this_property": ["Our DFT code, r²SCAN DFPT permittivity and Born charges with their ground state (3 atoms, 800 k-points, further k-points of its own for the field's response): 9 s on 4 vCPUs (AMD EPYC).", "Our DFT code, RPA@r²SCAN dielectric matrix at one q-point with its ground state (3 atoms, 16 k-points, 320 empty bands, 150 eV screening cutoff): 3 s on 4 vCPUs (AMD EPYC).", "Our DFT code, DD-RSH-CAM single point (3 atoms, 512 k-points): 9.9 min on 16 vCPUs (AMD EPYC).", "Our DFT code, DD-RSH-CAM's screened stand-in single point with band energies (3 atoms, 512 k-points, bands at 5 k-points): 9.6 min on 16 vCPUs (AMD EPYC).", "Our DFT code, r²SCAN single point (3 atoms, 243 k-points): 5 s on 4 vCPUs (AMD EPYC).", "Our DFT code, HSE06 single point with band energies (3 atoms, 512 k-points, bands at 5 k-points): 7.5 min on 16 vCPUs (AMD EPYC).", "Our DFT code, r²SCAN single point with band energies (3 atoms, 512 k-points, bands at 4 k-points): 5 s on 4 vCPUs (AMD EPYC).", "Our DFT code, r²SCAN DFPT Γ-point phonons, permittivity and Born charges with their ground state (3 atoms, 800 k-points, further k-points of its own for the field's response): 6 s on 16 vCPUs (AMD EPYC).", "pydefect, finite-size charge corrections, 10 runs: 2 to 3 s each on 4 vCPUs, summing to 26 s.", "Its runs, timed or not, include those on the perfect crystal, and the semilocal search for the defect's structures."]}}